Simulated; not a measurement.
{"formula": "Cu2InCrO4", "space_group": "P-3m1", "property": "Bader charges", "method": {"name": "r²SCAN+U (U = 1 eV on Cr), with Bader's analysis of the density", "program": "our DFT code", "known_error": "In our tests on over 100 crystals, our DFT code's and VASP's mean charges of an element differed by 0.01 e in the median, and by about 0.3 e at most, in perchlorates, where our DFT code's match a calculation with all the electrons."}, "notes": ["A Bader charge is not an oxidation state: in a salt it's usually smaller, and in an alloy it also counts how the atoms share the space.", "Our own script averages the atoms' charges, and gives any maximum of the density on a bond between two like atoms of a non-metal or metalloid to those atoms.", "The remaining notes are on the crystal's structure and ground state.", "r²SCAN binds monovalent Cu in oxides too weakly against divalent Cu and the metal, by about 0.1 eV for each Cu atom in our test against measurement. So it makes Cu₂O unstable against CuO and Cu, though the real one is stable.", "In our tests on oxides, the gap in r²SCAN with a U missed measured ones by 0.5 eV on average, and was about as often too wide as too narrow.", "r²SCAN+U can choose the wrong magnetic order, or give one to a crystal that really has none."], "caution": "The crystal's structure or ground state is in some doubt; see the notes after the results.", "structure": {"cell": {"a": 3.148, "c": 11.464}, "sites": [["Cu", "2d", "1/3", "2/3", 0.2597], ["In", "1a", 0, 0, 0], ["Cr", "1b", 0, 0, 0.5], ["O", "2d", "1/3", "2/3", 0.0993], ["O", "2d", "1/3", "2/3", 0.4186]], "relaxed_in": "r²SCAN+U (U = 1 eV on Cr)", "starting_structure": "a calculated one from the Open Quantum Materials Database"}, "values": {"mean_charges_e": {"Cu": 0.59, "In": 1.95, "Cr": 1.86, "O": -1.25}, "mean_basin_volumes_Å3": {"Cu": 15.7, "In": 10.9, "Cr": 8.4, "O": 11.9}}, "ground_state": {"method": "r²SCAN+U", "program": "our DFT code", "energy_above_hull_meV_per_atom": 56, "magnetic_order": "ferromagnetic", "kind_of_order_is_decided_in_this_method": false}, "notes_on_the_results": {"notes": ["The remaining notes are on the crystal's structure and ground state.", "The magnetic order is undecided, since the lowest states are too close to rank with confidence.", "The gap depends on the order: in r²SCAN+U and on the same k-points, another state, with opposed spins and no net moment, has a gap that is 0.09 eV wider."]}, "run_times": {"this_property": ["Our DFT code, r²SCAN+U single point with Bader charges (8 atoms, 576 k-points, spin-polarised): 35 s on 4 vCPUs (AMD EPYC)."]}}